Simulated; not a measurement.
{"formula": "Rb2NaRhF6", "space_group": "Fm-3m", "property": "effective masses", "method": {"name": "r²SCAN without spin–orbit coupling or phonons, as the bare bands' conductivity masses, averaged over each edge's carriers at 300 K", "program": "The DFT code and BoltzTraP2 26.3.1"}, "notes": ["The distance to the next band is the least at one k-point, among the states within 0.1 eV of the edge.", "Spin–orbit coupling splits a degenerate valence top, and in our tests on nine cubic crystals made the holes' density-of-states mass 1.8 times lighter.", "The remaining notes are on the crystal's structure and ground state.", "In our tests on compounds of Rh, Ir, Pd, Pt or Au with oxygen or a halogen, the gap in r²SCAN was typically 30 to 50% narrower than HSE06's, which may itself be too wide."], "caution": "Some of these results are doubtful; see the notes after them.", "values": {"electron_mass_mₑ": 2.6, "electron_density_of_states_mass_mₑ": 4.8, "effective_density_of_conduction_states_at_300_K_per_cm3": 2.7e+20, "conduction_bottom_at": "X", "distance_to_the_next_conduction_band_eV": 0.27, "hole_mass_mₑ": 13, "hole_density_of_states_mass_mₑ": 32, "effective_density_of_valence_states_at_300_K_per_cm3": 4.6e+21, "valence_top_at": "X", "distance_to_the_next_valence_band_eV": 0.0}, "structure": {"cell": {"a": 8.467}, "sites": [["Rb", "8c", 0.25, 0.25, 0.25], ["Na", "4a", 0, 0, 0], ["Rh", "4b", 0.5, 0.5, 0.5], ["F", "24e", 0.2653, 0, 0]], "relaxed_in": "r²SCAN", "starting_structure": "a measured one from the Crystallography Open Database"}, "ground_state": {"method": "r²SCAN", "program": "dft", "energy_above_hull_meV_per_atom": 0, "magnetic_order": "none"}, "notes_on_the_results": {"notes": ["Two bands meet at the valence top.", "The gap of these bands, 2.60 eV, is well under HSE06's with spin–orbit coupling, 4.39, but HSE06 can overstate the gaps of such compounds, so either may be the nearer."], "on_the_method": {"known_error": "We have no test on bands as narrow as its holes', whose masses depend strongly on the functional, and whose real carriers often hop as small polarons."}}, "run_times": {"this_property": ["r²SCAN single point with band energies, 4 runs (10 atoms, 4×4×4 k-mesh): from 5 s (bands at 1 k-point) to 11 s (bands at 80 k-points) on 4 vCPUs (AMD EPYC), summing to 31 s.", "r²SCAN single point with band energies, 2 runs (10 atoms, 4×4×4 k-mesh, bands at 320 k-points): 9 to 11 s each on 16 vCPUs (AMD EPYC).", "BoltzTraP2, band interpolation and Boltzmann transport (10 atoms, 5 bands, 116 irreducible k-points): 6 s on 4 vCPUs (Intel Xeon).", "Together these used 7.8 vCPU-minutes."]}}